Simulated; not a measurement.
{"formula": "CuGaSe2", "space_group": "I-42d", "property": "point defect", "of": {"defect": "F on Se's site"}, "method": {"name": "r²SCAN supercell at one k-point, searched from several starting structures in PBEsol, corrected for its size, and set against HSE06's band edges, with the energies of the states that are stable or nearly so from a larger supercell of 128 atoms", "program": "VASP 6.6.1, with our DFT code for the band edges and the permittivity, and pydefect 0.10.1 for the correction", "known_error": "Twenty donors' levels were 0.15 eV from measured ones on average, but the seven deeper than 0.1 eV were 0.4 off and the worst 1.4; formation energies were 0.5 eV off for Schottky and Frenkel pairs, nearly all in halides, and a like calculation of neutral oxygen vacancies was 0.8 eV off; those tests had no larger supercell."}, "notes": ["Charges from +1 to −3 were calculated, in a supercell of 48 atoms whose images lie 10.5 Å apart. There, at one mean-value k-point, away from Γ, VASP relaxed 18 defect structures with PBEsol, and then, with r²SCAN, the best at each charge that the defect held. A relaxation stops, often at its first step in the second functional, once it is predicted to gain under 4 meV more in the first or 8 meV in the second, and that gain is counted. One that runs out of steps may have up to 50 meV left. The size correction (after Kumagai and Oba) uses a static permittivity of 11.7 to 12.5 by axis.", "F₂ is taken as no richer than at 1000 K and 1 bar, and all else is at 0 K.", "The remaining notes are on the crystal's structure and ground state.", "r²SCAN puts Cu's and Ag's filled d levels too high, so such a compound's gap is typically 0.6 to 1.1 eV too narrow, and can close."], "values": {"host_band_gap_eV": 1.35, "stable_charges": [1, -1], "transition_levels": [{"charges": "+1/-1", "above_valence_band_eV": 1.06, "below_conduction_band_eV": 0.29}], "formation_energy_with_fermi_level_at_valence_band_top_eV": {"+1": 0.95, "0": 2.18, "-1": 3.07, "-2": 4.97, "-3": 6.71}, "formation_energy_with_fermi_level_in_mid_gap_eV": 1.63, "growth_for_these_energies": {"favours_the_defect": "most", "chemical_potentials_from_elements_at_0_K_eV": {"F": -3.71, "Se": -0.91}, "in_equilibrium_with": ["elemental Cu", "solid GaF₃ from the Materials Project", "solid GaSe from the Materials Project"]}}, "structure": {"cell": {"a": 5.608, "c": 11.099}, "sites": [["Cu", "4a", 0, 0, 0], ["Ga", "4b", 0, 0, 0.5], ["Se", "8d", 0.2464, 0.25, 0.125]], "relaxed_in": "r²SCAN", "starting_structure": "a measured one from the Crystallography Open Database"}, "ground_state": {"method": "r²SCAN", "program": "our DFT code", "energy_above_hull_meV_per_atom": 0, "magnetic_order": "none"}, "notes_on_the_results": {"notes": ["Aligned by the mean electrostatic potential, HSE06's valence-band top lies 0.58 eV below r²SCAN's, and its conduction-band bottom 0.21 eV above r²SCAN's, whose gap is 0.56 eV with the supercell's settings. Unless it is said below, a deep level stays put while those edges move, so its depth changes by that edge's shift.", "With r²SCAN, VASP also relaxed the states that are stable or nearly so in a larger supercell, of 128 atoms whose images lie 15.8 Å apart, and corrected them likewise. That changed their energies by −0.01 eV at +1, −0.02 eV at 0 and +0.09 eV at −1. The results include those changes, while the structures, the relaxation that follows a capture and any other state's energy are the first cell's. Counting from the valence-band top, the first cell alone gave (+1/−1) at 1.01 eV.", "The level (+1/−1) takes more than one electron at once (negative U), and there the charge 0 lies 0.17 eV higher.", "At a charge of +1, it has 2 Ga at 2.00 Å, where Se had 2 Cu at 2.41 Å and 2 Ga at 2.43 Å, and lies 0.9 Å off the site. At a charge of −1, it has 1 Ga at 2.00 Å and 2 Cu at 2.25 to 2.28 Å, where Se had 2 Cu at 2.41 Å and 2 Ga at 2.43 Å, and lies 0.9 Å off the site, and one Ga atom has moved 0.8 Å towards the defect's site.", "At a charge of −1 the defect can capture a hole from the valence-band top, which frees 0.89 eV. Its luminescence isn't settled, since with the atoms held the charge of 0 didn't stay on the defect, so these numbers are only for information. The atoms then rearrange, by 12.3 amu^½ Å in mass-weighted distance, and give 0.33 eV to phonons, so the emission peaks at 0.56 eV. An atom moves by 1.5 Å or more, so that distance is too long if a like site lies nearer. By the forces that set off that motion, the phonons' mean energy is 5 meV, and so the Huang–Rhys factor is 72. That makes the band 0.09 eV wide at half its height in the cold, and 0.31 eV at 300 K. The two states' parabolas cross 0.24 eV up, which is the classical barrier to capture without light. Any error in HSE06's gap passes into these energies. This capture is at the level (0/−1), 0.89 eV above the valence-band top and 0.46 eV below the conduction-band bottom. That isn't among the levels above, since the state at a charge of 0 misses being stable by 0.17 eV where it comes nearest. In that state, with one unpaired electron and 36% of the atoms' spin on one Ga, it has 2 Ga at 1.87 to 2.22 Å, where Se had 2 Cu at 2.41 Å and 2 Ga at 2.43 Å, and lies 0.8 Å off the site.", "The size correction reaches 1.7 eV in the first supercell, so the energy at a charge of −3 is less sure. Only the nearest neighbours are listed, so longer bonds may be left out."]}, "run_times": {"this_property": ["Our DFT code, r²SCAN single point (8 atoms, 75 k-points): 12 s on 4 vCPUs (Intel Xeon).", "Our DFT code, HSE06 single point with band energies (8 atoms, 5×5×5 k-mesh, bands at 1 k-point): 2.5 min on 16 vCPUs (Intel Xeon).", "Our DFT code, r²SCAN single point with band energies (8 atoms, 5×5×5 k-mesh, bands at 4 k-points): 17 s on 4 vCPUs (Intel Xeon).", "Our DFT code, r²SCAN DFPT Γ-point phonons, permittivity and Born charges with their ground state (8 atoms, 245 k-points, 245-point k-mesh for the density and further k-points of its own for the field's response): 2.4 min on 16 vCPUs (Intel Xeon).", "pydefect, finite-size charge corrections, 24 runs: 1 to 2 s each on 4 vCPUs, summing to 43 s.", "Its runs, timed or not, include those on the perfect crystal, and any on an element, but not those behind its hull of competing phases."]}}